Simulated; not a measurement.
{"formula": "CsCuNpTe3", "space_group": "Cmcm", "property": "refractive index and optical absorption", "method": {"name": "r²SCAN+rVV10 by independent particles, moved to HSE06's gap, without excitons, local fields, phonons or spin–orbit coupling", "program": "dft", "known_error": "We have no test on magnets, and in our tests on 54 other crystals with direct gaps over 1.2 eV, it missed the refractive index measured below the gap by 3% on average."}, "notes": ["In a magnet one shift for all transitions is crude, and those within an ion's own shell, which colour many such crystals, are missing. With Np, spin–orbit coupling could lower the edge by anything from almost nothing to about 1.2 eV, and no value from this spectrum is corrected for that. If p, d or f levels of Np and Te form a band edge, spin–orbit coupling mixes them, which can brighten a weak or forbidden transition, though not one that parity forbids, and can shrink the spread between polarisations. r²SCAN+rVV10 misplaces the f levels of Np, so the transitions from or to them are unreliable.", "Spin–orbit coupling, which is left out, splits a partly filled f shell, and may change the gap and this spectrum markedly.", "The onsets share the error of HSE06's gap. We have no test on such magnets, and in our tests on four magnetic dioxides of actinides HSE06 missed the measured gap by 0.3 eV on average.", "The remaining notes are on the crystal's structure and ground state.", "A partly filled 5f shell has several states in r²SCAN, and a calculation can end in one that is up to 0.1 eV per atom above the lowest, with another gap and another ranking of the magnetic orders.", "The ground state's moments on neptunium are the spins alone, without the orbital moments that spin–orbit coupling brings. The real moments on neptunium, and their order, may be quite different, or they may vanish.", "With moments on an open 5f shell, the gap in r²SCAN+rVV10 was typically one to two thirds of HSE06's in our tests, both without spin–orbit coupling, which may narrow them.", "r²SCAN+rVV10 can choose the wrong magnetic order, or give one to a crystal that really has none."], "caution": "The crystal's structure or ground state is in some doubt; see the notes after the results.", "values": {"refractive_index_at_long_wavelengths": 2.79, "electronic_permittivity": 7.78, "refractive_index_at_589_nm": 2.89, "refractive_index_at_589_nm_by_polarisation": {"along a": 3.07, "along b": 2.63, "along c": 3.13}, "birefringence_at_long_wavelengths": 0.475, "birefringence_at_589_nm": 0.503, "abbe_number": null, "onset_of_direct_absorption_at_1_per_μm_eV": 1.61, "onset_above_band_gap_eV": 0.24, "onset_of_direct_absorption_at_10_per_μm_eV": 1.79, "direct_absorption_at_589_nm_per_μm": 22, "efficiency_of_an_ideal_solar_cell_0.5_μm_thick_by_direct_absorption_percent": 25.7}, "structure": {"cell": {"a": 4.357, "b": 16.632, "c": 11.431}, "sites": [["Cs", "4c", 0, 0.2578, 0.25], ["Cu", "4c", 0, 0.5351, 0.25], ["Np", "4a", 0, 0, 0], ["Te", "4c", 0, 0.9434, 0.25], ["Te", "8f", 0, 0.3776, 0.56]], "relaxed_in": "r²SCAN+rVV10", "starting_structure": "a calculated one from the Open Quantum Materials Database"}, "ground_state": {"method": "r²SCAN+rVV10", "program": "dft", "energy_above_hull_meV_per_atom": 0, "magnetic_order": "antiferromagnetic"}, "notes_on_the_results": {"notes": ["Every transition is moved up by 0.70 eV, which makes the least direct gap 1.47 eV, as in HSE06. The band gap in HSE06 is 1.36 eV, and without phonons nothing is absorbed between the two.", "The transition across r²SCAN+rVV10's least direct gap is forbidden or nearly so: its Kane energy 2|p|²/m is under 0.01 eV. The first transition at that point whose mean Kane energy is 1 eV or more lies 1.68 eV higher.", "Some polarisation reaches 1 per μm at 1.53 eV, and at 1.61 eV all of them do, a spread of 0.08 eV. By axis, it is first reached at 1.61 eV along a, 1.53 eV along b and 1.61 eV along c.", "Up to 8 eV, the mean ε₂, smoothed by 0.1 eV, has peaks of 6.0 at 2.0 eV, 6.4 at 4.1 eV, 6.6 at 4.7 eV and 7.6 at 6.9 eV.", "Light of 589 nm lies above the direct gap, so the index there is the real part of a complex one, which we haven't tested and which can change fast with the wavelength. The mean index doesn't rise from 656 nm to 486, where it is 3.51 and 2.62, so it has no Abbe number.", "Sunlight (AM1.5G) offers 34.2 mA/cm² above the band gap of 1.36 eV, of which a film 500 nm thick on a mirror, with no reflection at its front, absorbs 26.3 by direct transitions. With only the radiative loss of a perfect absorber with that gap, a film's efficiency would be 25.7%.", "The remaining notes are on the crystal's structure and ground state.", "The ground state's band edges weren't searched for again with spin–orbit coupling, so its gap with that may be too wide."]}, "run_times": {"this_property": ["HSE06 single point with band energies, 2 runs (24 atoms, 8 k-points, bands at 8 k-points, spin-polarised): 16 to 55 min each on 32 vCPUs.", "PBEsol+U single point (24 atoms, 4 k-points, spin-polarised): 14 min on 4 vCPUs (Intel Xeon).", "PBEsol+U single point (24 atoms, 4 k-points, spin-polarised): 85 s on 16 vCPUs (AMD EPYC).", "PBEsol+U search for the lowest filling of the orbitals (24 atoms, 4 k-points, spin-polarised, light settings): 17 min on 4 vCPUs (Intel Xeon).", "r²SCAN+rVV10 single point with independent-particle optics, 2 runs (24 atoms, 60 k-points, spin-polarised): 4.3 min (1 k-point for the optics, 88 empty bands) and 2.3 h (189 empty bands, k·p interpolation between the k-points) on 16 vCPUs (Intel Xeon).", "Together these used 78 vCPU-hours."]}}